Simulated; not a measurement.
{"formula": "La5Al2Te2", "space_group": "Cmce", "property": "orbital make-up of the electronic states", "method": {"name": "r²SCAN+rVV10, with Löwdin's projections of the states", "program": "our DFT code", "known_error": "In our tests on 61 crystals, our DFT code and VASP agreed within 0.05 eV on a centre and 1 point on a share nine times in ten, but another choice of orbitals often changes a share by 10 to 60% of itself, and typically moves a centre by 0.1 eV, or by 0.3 for an early metal's d and 0.7 for a metal's p."}, "notes": ["Our DFT code projects the states on free atoms' orbitals, made orthogonal by Löwdin's method, and our own script averages over energy, so counts and shares are approximate.", "A shell's centre is the mean energy of the middle 80% of its filled states, over all its element's atoms, and its marks are the means around their 10% and 90% points. Its count includes its share of the bonds, so a formally empty shell has one too.", "Energies are from the Fermi level, and states are counted down to −12 eV, or −17 for La 5d, Al 3p, Te 5s and Te 5p. A shell may have gaps between its marks, so its centre is a mean and needn't be a level. Weight in a distant band can pull a mark far out, and the centre too.", "Densities of states are of both spins, and are converged to about 5%, except beside narrow peaks and in dips. Those at the Fermi level are averaged over about 0.1 eV, so beside a steep edge they take in its tail.", "The rest of the states lies in shells that aren't named, such as most elements' outer s, or in no orbital, as between the atoms. Most metals' empty p shells aren't projected on, so their neighbours' counts and shares take in part of that weight.", "The d shell of La is wide enough to take in part of the neighbours' states, so its weight in the filled states and at the Fermi level can be too high.", "The f shell of La is empty in the free atom, so its count is mixed in from other states, and its weight in the filled states and at the Fermi level depends much on the projection.", "These states are calculated without spin–orbit coupling, which would split Te 5p.", "The remaining notes are on the crystal's structure and ground state.", "r²SCAN+rVV10 can give a metal moments that are too large, or that the real one lacks, and can choose the wrong order."], "caution": "The crystal's structure or ground state is in some doubt; see the notes after the results.", "values": {"filled_shells": {"La 5d": {"electrons_per_atom": 2.2, "centre_eV": -1.76, "lower_mark_eV": -5.2, "upper_mark_eV": -0.2}, "La 4f": {"electrons_per_atom": 0.1, "centre_eV": -1.49, "lower_mark_eV": -4.0, "upper_mark_eV": -0.2}, "Al 3p": {"electrons_per_atom": 2.2, "centre_eV": -1.15, "lower_mark_eV": -3.2, "upper_mark_eV": -0.4}, "Te 5s": {"electrons_per_atom": 1.6, "centre_eV": -11.97, "lower_mark_eV": -12.1, "upper_mark_eV": -11.9}, "Te 5p": {"electrons_per_atom": 4.4, "centre_eV": -3.76, "lower_mark_eV": -4.4, "upper_mark_eV": -2.9}}, "states_at_the_fermi_level_per_eV_per_atom": 0.67, "mean_states_per_eV_per_atom_in_ranges_from_the_fermi_level": {"−1.5 to 0 eV": 0.85, "−0.3 to 0 eV": 0.78, "0 to 0.3 eV": 0.73, "0 to 1.5 eV": 1.05}, "shares_at_the_fermi_level_percent": {"La 5d": 78, "Al 3p": 8, "La 4f": 6, "Te 5p": 2, "the rest": 6}, "states_at_the_fermi_level_per_eV_per_atom_of_its_element": {"La 5d": 0.93, "La 4f": 0.071, "Al 3p": 0.23, "Te 5s": 0.007, "Te 5p": 0.065}}, "structure": {"cell": {"a": 16.28, "b": 8.432, "c": 8.386}, "sites": [["La", "4a", 0, 0, 0], ["La", "16g", 0.1322, 0.1736, 0.3291], ["Al", "8f", 0, 0.1146, 0.6142], ["Te", "8d", 0.2045, 0, 0]], "relaxed_in": "r²SCAN+rVV10", "starting_structure": "a calculated one from the Alexandria database"}, "ground_state": {"method": "r²SCAN+rVV10", "program": "our DFT code", "energy_above_hull_meV_per_atom": 21, "magnetic_order": "ferromagnetic", "kind_of_order_is_decided_in_this_method": false}, "notes_on_the_results": {"notes": ["Within 1.5 eV of the Fermi level the density of states, per eV and atom and averaged over about 0.1 eV, is highest (2.21) at the upper end of that range. Within 1.5 eV of the Fermi level it is lowest (0.64) at +0.05 eV.", "The remaining notes are on the crystal's structure and ground state.", "The magnetic order is undecided, since the lowest states are too close to rank with confidence."]}, "run_times": {"this_property": ["Our DFT code, r²SCAN+rVV10 single point with density of states (18 atoms, 5×5×5 k-mesh, 648-point k-mesh for the density of states, spin-polarised): 3.3 min on 16 vCPUs (AMD EPYC)."]}}